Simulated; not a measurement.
{"material": "amorphous SiO₂/largely crystalline HfO₂ with an oxide layer of 75% Sn and 25% Al", "family": "dipole layers between amorphous silica and largely crystalline hafnia", "design": {"dopant": "Sn", "codopant": "Al", "share": 25}, "added_cations_1e14_per_cm2": {"Al": 1.81, "Sn": 5.44}, "method": "Learned potentials made this structure. NEP89 quenched the two films, and PET-MAD relaxed them, and then, with every mass set to 25 u, melted the middle of the stack at 5000 K, held it at 3200 K for 4.5 ps, cooled it to 1400 K in 9 ps and then to 100 K, and relaxed it. r²SCAN at 500 eV (PAW, Γ point, dipole correction) then relaxed it for up to 12 steps, towards 0.12 eV/Å. Atoms tagged 0 stayed where the potentials put them, and those tagged 2 moved as one body. The undoped stacks' and crystalline oxides' values were calculated beforehand in the DFT code, with the same PAW files. A threshold shift is the vacuum step of a blank, which is the same stack with a layer of HfO₂, less this stack's.", "check_against_measurements": "This method missed its check: for six elements, differences between mean shifts were 0.32 V off, where 0.25 was allowed and predicting no change gives 0.44. That supports a large change's direction, and not its size. The other quantities are unchecked. Measured with Al alone, in other stacks: +40 mV for each 10¹⁴/cm² (Suarez-Segovia et al., IEEE Electron Device Letters), and +0.12 V for 0.56 nm of its oxide (Zheng et al., IEEE Transactions on Electron Devices, 2022). No measured shift was compared for Sn.", "limits": "There is no silicon channel, gate metal or fixed charge, and the layer was put at the interface by hand. The potentials have no explicit long-range electrostatics. PET-MAD's energies favour large dipoles more than r²SCAN's do, so it probably exaggerates differences between layers. The slab's free faces can set its gap. The melt's height is fixed by an assumed volume for each oxide, which the added thickness mostly repeats.", "note": "This is one small glass. Its step scatters from glass to glass by 0.6 to 1.2 V, depending on the layer, so only the mean of many is a prediction. A state's shares are as the DFT code divides it among the atoms, and another division would give other shares.", "zero_of_the_shifts": "The blank only adds HfO₂ to HfO₂, which should shift nothing, yet its vacuum step lies 0.26 ± 0.05 V from that of the stack with no layer, for an unknown cause. So the zero of these shifts is unsure by about that much, and those from the blank were mostly more negative than the measured ones.", "threshold_shift_of_all_cells_V": {"mean": 0.015, "standard_error": 0.067, "cells": 117, "mean_from_the_stack_with_no_layer": 0.282}, "r2SCAN": {"vacuum_step_hafnia_less_silica_eV": -2.067, "slab_gap_eV": 3.414, "highest_filled_state_shares": {"O": 0.96, "Si": 0.02, "Hf": 0.01, "Sn": 0.01, "Al": 0.01}, "lowest_empty_state_shares": {"O": 0.6, "Si": 0.02, "Hf": 0.05, "Sn": 0.32, "Al": 0.01}, "threshold_shift_V": 0.496, "largest_force_left_eV_per_angstrom": 0.119, "dopants": {"Al": {"effective_coordination_number": 4.48, "oxygen_bond_angstrom": 1.813, "share_of_its_oxygens_on_Si": 0.22, "share_of_its_oxygens_on_Hf": 0.67}, "Sn": {"effective_coordination_number": 5.0, "oxygen_bond_angstrom": 2.027, "share_of_its_oxygens_on_Si": 0.2, "share_of_its_oxygens_on_Hf": 0.72}}, "Si_O_Si_bridges": 43, "oxygens_on_one_Si": 10, "O_O_bonds": 0}, "structure_from_the_learned_potentials": {"cell_angstrom": [10.5, 10.5, 29.0], "elements": "O Si Si O O Si Si O O Si O O O O O O Si Si O O O O O Si O O O O O Si O O Si Si Si O O O O O Si O Si O O Si O Si O O O O O O Si Si Si O Si O Si O O O O O Si Si Si O O O O O O O Hf O O Hf Hf O Hf O Hf O O Hf O O O Hf O O Hf O Hf O O Hf O O O O Hf O O O Hf Hf O O O Hf O Hf O Hf O O O Hf O Hf O Hf O O O Hf O O Hf O O Hf O Hf O O O Hf O O O O O O Sn O Al O O O Sn O Sn Sn O O O O O O Al Sn Sn", "tags": "01110110100100100000110011110000010110001101001101000110001101001101100012212112121121211212222111121122221221122221211121122112121112212211212211111111111111111111111", "positions_angstrom": [[3.617, 1.126, 7.319], [0.325, 1.611, 11.746], [5.93, 3.054, 11.643], [7.93, 0.709, 10.193], [2.63, 7.328, 5.492], [7.027, 5.87, 11.638], [3.238, 1.765, 11.379], [6.095, 4.151, 5.729], [8.467, 10.474, 12.791], [1.507, 3.139, 6.115], [9.418, 0.23, 5.946], [1.833, 8.238, 9.879], [2.141, 4.634, 5.876], [0.182, 6.115, 5.938], [3.633, 4.269, 17.759], [10.441, 2.784, 5.783], [6.279, 2.517, 5.919], [1.749, 6.162, 6.268], [7.219, 9.412, 6.798], [8.988, 1.961, 7.869], [4.34, 2.867, 11.836], [6.417, 4.476, 12.215], [2.459, 2.173, 5.218], [8.832, 9.543, 6.899], [0.817, 6.244, 16.825], [4.271, 8.535, 10.837], [2.571, 6.483, 14.964], [9.89, 2.626, 12.554], [9.32, 8.074, 6.502], [2.61, 7.685, 8.588], [4.846, 8.746, 6.259], [6.202, 2.205, 7.518], [6.778, 5.261, 6.72], [7.382, 0.486, 11.698], [9.443, 6.507, 6.874], [6.792, 1.876, 12.344], [6.217, 2.927, 10.064], [1.699, 2.822, 7.71], [9.465, 6.393, 8.506], [7.808, 2.2, 5.468], [0.857, 7.579, 10.97], [5.898, 6.482, 10.685], [3.26, 8.761, 6.035], [9.751, 7.95, 10.699], [5.09, 1.649, 5.203], [9.194, 1.832, 6.244], [3.098, 1.55, 9.778], [4.64, 9.555, 12.03], [9.324, 9.931, 8.397], [8.348, 5.585, 10.749], [3.969, 6.852, 8.901], [2.619, 8.9, 7.513], [6.53, 4.688, 8.219], [0.556, 0.157, 12.432], [1.045, 5.956, 15.176], [3.077, 2.262, 8.346], [6.088, 8.315, 7.165], [6.265, 6.781, 6.675], [9.558, 6.403, 10.099], [1.804, 2.293, 11.828], [3.602, 1.123, 5.688], [5.658, 5.34, 15.221], [8.343, 5.433, 6.375], [1.749, 6.509, 7.876], [9.552, 2.009, 15.23], [10.433, 7.136, 14.672], [5.746, 3.326, 8.596], [9.186, 0.896, 9.157], [5.076, 7.554, 9.856], [5.972, 8.356, 8.798], [3.092, 10.142, 5.185], [4.138, 3.494, 8.446], [4.257, 2.294, 15.739], [0.184, 7.852, 21.791], [0.233, 9.603, 23.746], [8.718, 4.427, 18.193], [1.599, 9.602, 22.271], [3.876, 5.907, 19.832], [8.424, 4.326, 14.316], [6.848, 2.595, 22.29], [7.577, 6.308, 18.359], [5.436, 0.85, 21.801], [10.427, 0.885, 19.682], [1.2, 4.171, 18.393], [9.44, 4.346, 23.382], [9.238, 9.737, 20.132], [8.292, 9.599, 23.811], [10.189, 4.536, 19.681], [4.047, 2.645, 19.905], [7.959, 4.345, 22.003], [8.797, 0.791, 18.252], [6.848, 6.096, 22.289], [3.034, 9.6, 23.806], [8.294, 6.099, 23.811], [1.599, 2.601, 22.268], [6.587, 9.614, 20.206], [4.909, 7.715, 19.677], [8.258, 6.646, 16.344], [3.189, 7.689, 18.195], [6.851, 9.597, 22.285], [3.988, 9.566, 19.754], [3.909, 9.553, 16.443], [5.478, 2.595, 23.762], [5.432, 4.345, 21.803], [1.598, 6.102, 22.271], [2.714, 7.852, 21.987], [9.171, 6.349, 19.699], [7.962, 7.847, 21.998], [9.438, 7.848, 23.381], [5.142, 4.367, 19.724], [6.491, 6.045, 20.191], [5.434, 7.841, 21.803], [8.292, 2.595, 23.815], [9.44, 0.848, 23.38], [5.478, 6.094, 23.762], [3.302, 8.35, 14.951], [0.182, 4.35, 21.79], [5.182, 0.751, 19.708], [6.311, 0.195, 18.09], [9.384, 9.442, 15.113], [0.235, 2.601, 23.747], [2.5, 2.543, 18.579], [6.579, 2.538, 19.934], [4.181, 4.349, 23.383], [5.477, 9.598, 23.752], [7.455, 5.866, 14.658], [1.159, 6.261, 19.987], [2.716, 0.849, 21.985], [1.351, 9.594, 20.094], [4.181, 7.848, 23.383], [6.06, 7.613, 18.157], [10.387, 1.376, 10.155], [2.548, 9.678, 18.262], [2.712, 4.354, 21.987], [0.234, 6.099, 23.748], [10.3, 8.099, 19.71], [0.187, 0.855, 21.789], [4.182, 0.848, 23.382], [6.551, 0.105, 15.096], [1.403, 2.406, 20.221], [7.965, 0.848, 21.995], [5.224, 0.674, 16.418], [3.035, 2.6, 23.798], [3.035, 6.102, 23.803], [8.615, 8.342, 18.169], [1.32, 7.918, 12.458], [9.388, 2.66, 19.872], [6.616, 2.446, 16.801], [5.189, 3.89, 16.407], [1.679, 9.334, 14.929], [7.816, 9.849, 18.874], [4.435, 8.804, 13.443], [3.818, 0.962, 18.112], [0.673, 4.504, 14.655], [0.252, 9.137, 13.59], [3.679, 0.348, 12.018], [9.839, 7.958, 16.489], [8.337, 0.652, 14.662], [6.171, 9.931, 11.694], [0.567, 5.98, 10.624], [7.346, 6.794, 12.914], [1.295, 0.917, 18.13], [0.656, 8.657, 17.866], [6.174, 4.74, 18.021], [9.881, 3.392, 14.137], [2.327, 5.899, 18.326], [7.905, 2.604, 18.349]]}, "structure_after_r2SCAN": {"cell_angstrom": [10.5, 10.5, 29.0], "elements": "O Si Si O O Si Si O O Si O O O O O O Si Si O O O O O Si O O O O O Si O O Si Si Si O O O O O Si O Si O O Si O Si O O O O O O Si Si Si O Si O Si O O O O O Si Si Si O O O O O O O Hf O O Hf Hf O Hf O Hf O O Hf O O O Hf O O Hf O Hf O O Hf O O O O Hf O O O Hf Hf O O O Hf O Hf O Hf O O O Hf O Hf O Hf O O O Hf O O Hf O O Hf O Hf O O O Hf O O O O O O Sn O Al O O O Sn O Sn Sn O O O O O O Al Sn Sn", "tags": "01110110100100100000110011110000010110001101001101000110001101001101100012212112121121211212222111121122221221122221211121122112121112212211212211111111111111111111111", "positions_angstrom": [[3.617, 1.126, 7.319], [0.275, 1.468, 11.802], [5.861, 3.028, 11.646], [7.827, 0.709, 10.128], [2.63, 7.328, 5.492], [7.06, 5.787, 11.545], [3.183, 1.677, 11.387], [6.095, 4.151, 5.729], [8.413, 10.45, 12.693], [1.507, 3.139, 6.115], [9.418, 0.23, 5.946], [1.836, 8.207, 9.89], [2.141, 4.634, 5.876], [0.182, 6.115, 5.938], [3.379, 4.271, 17.562], [10.441, 2.784, 5.783], [6.279, 2.517, 5.919], [1.749, 6.162, 6.268], [7.219, 9.412, 6.798], [8.988, 1.961, 7.869], [4.283, 2.782, 11.862], [6.362, 4.462, 12.211], [2.459, 2.173, 5.218], [8.832, 9.543, 6.899], [0.569, 6.236, 16.769], [4.308, 8.347, 10.947], [2.492, 6.341, 15.065], [9.845, 2.434, 12.683], [9.32, 8.074, 6.502], [2.61, 7.685, 8.588], [4.846, 8.746, 6.259], [6.202, 2.205, 7.518], [6.778, 5.261, 6.72], [7.305, 0.474, 11.64], [9.443, 6.507, 6.874], [6.742, 1.858, 12.327], [6.176, 2.94, 10.076], [1.699, 2.822, 7.71], [9.465, 6.393, 8.506], [7.808, 2.2, 5.468], [0.916, 7.448, 10.964], [5.994, 6.37, 10.517], [3.26, 8.761, 6.035], [9.797, 7.802, 10.774], [5.09, 1.649, 5.203], [9.194, 1.832, 6.244], [3.057, 1.549, 9.78], [4.607, 9.464, 12.069], [9.324, 9.931, 8.397], [8.426, 5.424, 10.752], [3.969, 6.852, 8.901], [2.619, 8.9, 7.513], [6.53, 4.688, 8.219], [0.534, -0.006, 12.447], [0.937, 5.886, 15.157], [3.077, 2.262, 8.346], [6.088, 8.315, 7.165], [6.265, 6.781, 6.675], [9.609, 6.288, 10.09], [1.748, 2.161, 11.881], [3.602, 1.123, 5.688], [5.474, 5.403, 15.077], [8.343, 5.433, 6.375], [1.749, 6.509, 7.876], [9.376, 1.994, 15.345], [10.362, 7.059, 14.566], [5.746, 3.326, 8.596], [9.136, 0.884, 9.152], [5.107, 7.5, 9.842], [5.972, 8.356, 8.798], [3.092, 10.142, 5.185], [4.138, 3.494, 8.446], [4.163, 2.313, 15.476], [-0.046, 7.876, 21.642], [0.003, 9.627, 23.597], [8.466, 4.435, 18.071], [1.368, 9.626, 22.122], [3.665, 5.937, 19.654], [8.342, 4.281, 14.272], [6.617, 2.619, 22.14], [7.361, 6.324, 18.208], [5.206, 0.874, 21.652], [10.242, 0.88, 19.526], [0.984, 4.192, 18.296], [9.209, 4.37, 23.232], [9.022, 9.74, 19.997], [8.061, 9.623, 23.662], [9.955, 4.555, 19.546], [3.831, 2.691, 19.754], [7.729, 4.369, 21.854], [8.621, 0.786, 18.119], [6.617, 6.12, 22.14], [2.804, 9.624, 23.656], [8.063, 6.123, 23.662], [1.368, 2.625, 22.119], [6.36, 9.611, 20.053], [4.715, 7.753, 19.515], [8.081, 6.649, 16.177], [3.0, 7.687, 17.94], [6.62, 9.621, 22.136], [3.776, 9.592, 19.552], [3.881, 9.573, 16.399], [5.247, 2.619, 23.613], [5.202, 4.368, 21.654], [1.367, 6.126, 22.122], [2.483, 7.876, 21.838], [8.956, 6.368, 19.556], [7.732, 7.871, 21.849], [9.207, 7.872, 23.232], [4.943, 4.393, 19.573], [6.277, 6.079, 20.035], [5.203, 7.865, 21.653], [8.062, 2.619, 23.666], [9.209, 0.872, 23.231], [5.248, 6.117, 23.613], [3.387, 8.171, 15.06], [-0.048, 4.374, 21.641], [4.966, 0.788, 19.551], [6.153, 0.268, 17.984], [9.43, 9.415, 15.008], [0.004, 2.625, 23.598], [2.291, 2.563, 18.427], [6.371, 2.585, 19.798], [3.95, 4.373, 23.234], [5.247, 9.621, 23.603], [7.314, 5.803, 14.513], [0.955, 6.296, 19.853], [2.486, 0.873, 21.836], [1.144, 9.62, 19.943], [3.951, 7.872, 23.234], [5.857, 7.659, 17.994], [10.3, 1.302, 10.222], [2.37, 9.71, 18.055], [2.482, 4.378, 21.838], [0.003, 6.123, 23.599], [10.097, 8.114, 19.57], [-0.043, 0.879, 21.64], [3.952, 0.872, 23.233], [6.565, 0.088, 15.092], [1.198, 2.394, 20.069], [7.734, 0.872, 21.846], [5.126, 0.728, 16.254], [2.805, 2.624, 23.649], [2.805, 6.126, 23.654], [8.42, 8.338, 18.019], [1.432, 7.743, 12.446], [9.187, 2.668, 19.716], [6.365, 2.515, 16.738], [4.948, 3.941, 16.236], [1.747, 9.129, 14.953], [7.619, 9.856, 18.738], [4.428, 8.764, 13.524], [3.644, 1.032, 17.93], [0.583, 4.414, 14.684], [0.358, 8.944, 13.577], [3.613, 0.232, 11.982], [9.673, 7.913, 16.375], [8.343, 0.591, 14.552], [6.101, 9.915, 11.679], [0.64, 5.865, 10.55], [7.346, 6.763, 12.795], [1.111, 0.926, 17.963], [0.458, 8.683, 17.733], [5.9, 4.834, 17.849], [9.785, 3.309, 14.203], [2.119, 5.915, 18.198], [7.712, 2.58, 18.216]]}, "run_times": ["melt and quench of 2 cells with the learned potential PET-MAD, 64 runs (167 atoms): 3,048 to 6,376 s each on 4 vCPUs (AMD EPYC, Intel Xeon).", "r²SCAN relaxation, 128 runs (167 atoms): 121 to 1,069 s each on 16 vCPUs (AMD EPYC, Intel Xeon).", "HSE06 single point, 2 runs (167 atoms): 649 to 962 s each on 16 vCPUs (Intel Xeon)."]}